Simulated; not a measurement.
{"formula": "Pd8Cu2Te", "space_group": "C2/m", "property": "plasma frequency and Fermi velocity", "method": {"name": "r²SCAN", "program": "The DFT code and BoltzTraP2 26.3.1", "known_error": "In our tests on 28 metals, its plasma frequencies missed the measured ones by 13% in the median and were mostly too high, most of all in the magnets Fe and FeSn, at 1.7 and 2.6 times the measured."}, "notes": ["BoltzTraP2 interpolated the bands from 2799 irreducible k-points. The sums over the Fermi surface are at 300 K, without spin–orbit coupling. The plasma frequency is Drude's, unscreened. All electrons are taken to have one mean free path λ, which isn't calculated. Correlations that make electrons heavier are left out."], "structure": {"cell": {"a": 13.86, "b": 4.061, "c": 6.031, "beta": 104.52}, "sites": [["Pd", "4i", 0.0977, 0, 0.4632], ["Pd", "4i", 0.1809, 0, 0.9211], ["Pd", "4i", 0.3488, 0, 0.7884], ["Pd", "4i", 0.4546, 0, 0.2673], ["Cu", "4i", 0.2751, 0, 0.3574], ["Te", "2a", 0, 0, 0]], "relaxed_in": "r²SCAN", "starting_structure": "a calculated one from the Alexandria database"}, "values": {"plasma_frequency_eV": 3.61, "rms_fermi_velocity_1e5_m_per_s": 3.93, "resistivity_times_mean_free_path_1e-16_ohm_m2": 16.2, "lowest_plasma_frequency_eV": 3.2, "highest_plasma_frequency_eV": 3.91, "resistivity_times_mean_free_path_along_best_axis_1e-16_ohm_m2": 14.6, "resistivity_times_mean_free_path_along_worst_axis_1e-16_ohm_m2": 17.9}, "ground_state": {"method": "r²SCAN", "program": "dft", "energy_above_hull_meV_per_atom": 23, "magnetic_order": "none"}, "notes_on_the_results": {"notes": ["The plasma frequency is 3.91 eV at 21° from c, 3.69 at 10° from [101] and 3.20 along b, with a root mean square of 3.61. On their own k-mesh, these sums have 0.48 states per eV and atom at the Fermi level.", "The resistivity times λ is 14.6 × 10⁻¹⁶ Ω m² at 10° from c, 16.2 at 10° from the normal to the bc plane and 17.9 along b, with a harmonic mean of 16.2."]}, "run_times": {"this_property": ["r²SCAN single point with band energies, 11 runs (11 atoms, 315 k-points): from 13 s (bands at 128 k-points) to 29 s (bands at 700 k-points) on 16 vCPUs (AMD EPYC), summing to 4.1 min.", "BoltzTraP2, band interpolation and Boltzmann transport, 4 runs (11 atoms, 8 bands): from 3 s (128 irreducible k-points) to 41 s (2,799 irreducible k-points) on 4 vCPUs (AMD EPYC), summing to 57 s.", "Together these used 69 vCPU-minutes."]}}